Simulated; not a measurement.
{"property": "capture of carriers at a defect's level", "host": "α-quartz SiO₂", "formula": "SiO2", "space_group": "P3_221", "defect": "Sn on a site of Si", "symbol": "Sn_Si", "level": "(0/-1)", "series": ["Capture at the levels of Sn_Si in α-quartz SiO₂", "Capture at the (0/-1) level of Sn_Si in α-quartz SiO₂, alone and with a neighbouring defect", "Capture at the (0/-1) level of defects on a site of Si in α-quartz SiO₂", "Capture at the (0/-1) level of Sn on a cation's site, in several hosts"], "method": "Every value is calculated by DFT, and not measured, in our plane-wave PAW DFT code. Each is under its method's name: the screened hybrid HSE06; DD-r²SCAN, which is r²SCAN with a share of 1/ε∞ = 0.417 of unscreened exact exchange; the middle-range hybrid HISS; or plain r²SCAN, whose gap is too narrow. The cell has 144 sites, on r²SCAN's lattice, with one mean-value k-point and smooth cutoffs centred on 510 eV (HSE06 and HISS) and 540 eV (DD-r²SCAN and r²SCAN). Each charge's start came from a search of many sites, shapes and spins in r²SCAN and HSE06, on an earlier build. HSE06 relaxed those starts. To find two states that a downhill path joins, one charge's structure is then given the other charge and relaxed. Each method relaxed both states at those spins, and followed each along the line through the minima, with closed shells kept unpolarised. Lower electronic states were searched for at both minima's structures, and not at the other points. The points take a looser SCF tolerance than the default, which moved a test's energy by under 0.2 meV. Where the carrier leaves its orbital on the defect, the difference of the two curves is extended as a straight line. Levels have Kumagai and Oba's correction (Phys. Rev. B 89, 195205), and count from that method's own band edges. The ions beyond the cell are added, as a second vibration that a point charge displaces, to the relaxation energies, Huang–Rhys factors, light, barriers and cross-sections. Cross-sections follow Alkauskas, Yan and Van de Walle (Phys. Rev. B 90, 075202), on each method's anharmonic curves. All take HSE06's electron–phonon coupling with the bands within 26 meV of the edge, uncorrected for the cell's charge, and a point charge's Sommerfeld factor at HSE06's harmonic mean mass. That analysis is by our own code. There is no spin–orbit coupling, dispersion term, vibrational entropy or narrowing of the gap by vibrations.", "lab_check": {"result": "This kind missed most of the marks that were set before it was compared with measurements. Only its levels passed. The figures are HSE06's, mostly for Si, Ge and GaN, and no gate oxide or silicon nitride was checked.", "levels": "Passed in HSE06 and DD-r²SCAN, and missed in the other two. 55 of 57 were found, and missed by 0.13 eV on average (10% of the gap), and by up to 0.67. DD-r²SCAN's missed by 0.13, HISS's by 0.18 and r²SCAN's by 0.28. Differences within a host missed by 0.14 eV, which is 90% of their mean size, though those over 0.2 eV had the right sign in 93% of pairs. The only three in oxides (Ga₂O₃ and ZnO) were all about 0.4 eV too shallow (34 to 71% of their depth). HSE06's gaps of GaN and AlN are 8% too narrow, and the other hybrids' 5 to 16% too wide. Oxides' gaps may be further off.", "relaxation_energies": "Missed. 20 were too large by 0.17 eV on average (53% of the measured mean), as an offset and not a factor, and the other hybrids' were larger still. In GaN about 0.07 eV of that comes from how the measured ones are defined. Changes within a host were good to 28%, and those over 0.1 eV had the right sign in 96% of pairs. Ten phonon energies were 37% too low, largely as they leave out the ions beyond the cell.", "light": "Missed. All 16 energies were too low, by 0.45 eV on average (17%; DD-r²SCAN's missed by 12% and HISS's by 11%) and by up to 1.3 in ZnO, though changes over 0.2 eV within a host all had the right sign. Ten widths in GaN were within 11% on average, but their order was unreliable.", "cross_sections": "Missed badly. 30 of 44 got a value. The 16 that release under three times their relaxation energy were off by a median factor of 10, and by up to 10⁵. The other 14 were off by a median factor of about 6,000, and by up to 10¹⁰ or more, nearly all too low, as were all 7 at attractive centres.", "barriers": "Missed. The cross-sections' own had a value for only 11, which missed by 0.02 eV on average, or as much as their size. Of the 16 classical barriers on the curves, 8 were under 0.1 eV, and the rest were 0.12 to 2.3 eV. So a high barrier or a small cross-section here doesn't show that the real capture is slow."}, "known_error": "A random sample, of 69 levels of 25 defects, was repeated in HSE06 in a cell about twice as large, at one k-point. In gaps over 2 eV the levels moved by 0.3% of the gap on average, the relaxation energies by 1.5% of their mean and the barriers by 5% of theirs. In narrower gaps those were 1.3%, 7% and 27%, the last mostly in a few cases. Cross-sections typically moved under twofold, but at worst by over 10⁵ (in Ge). By the later, fuller set of those repeats, about one in nine distances between the minima, and one in seven Huang–Rhys factors, moved by 10% or more. Searching 26 crossings in all coordinates changed their barriers by about 20% of their mean, and lowered 5 by over 0.1 eV. In a small cell, VASP's HSE06 repeated 172 sums of the two relaxation energies to 0.3% of their mean in the wider gaps, and to 0.5% in the narrower. In one more it ended in another electronic state, and was 55% higher. A barrier that rests on an extended curve is rough. Searching 61 defects again, with three times the random moves, found a lower state at 7 of their 183 stable charges (4%).", "definitions": "Q is the mass-weighted distance along the straight line from the higher charge's minimum (x = 0) to the lower's (x = 1). A charge's relaxation energy is its energy at the other's structure above its own minimum. Its phonon energy is from the cell's curvature along Q about that minimum, and its Huang–Rhys factor counts the phonons in its relaxation. A barrier on the curves is the least classical energy at which the two states meet, with the carrier at its band's edge. Tunnelling or a crossing off the line can make a real activation energy far lower, and a repulsive centre's field adds to it. Marcus's is (released − λ)²/4λ, for the mean relaxation energy λ, where the two are within twofold. A capture is inverted if it releases more than the final charge's relaxation energy. Light's energies are vertical ones, between the level and that band's edge. They're given where they lie in the gap and both charges keep the carrier on the defect, and don't show that it glows. A width is at half height, for a Gaussian. It takes one vibration along the line for all those in the cell, and so is narrower than they would give wherever soft and stiff ones both take part. A cross-section is for direct capture by many phonons alone, into one final structure, and is the coefficient over √(3kT/m), with the density-of-states mass. It leaves out capture through excited or hydrogen-like states, other vibrations, Auger capture and light, so a real one can be far larger. The carrier is taken to be in its band, though many oxides trap holes by themselves. A host's atom between the sites, with an empty site beside it, has sometimes just swung aside by about 1 Å, with its bonds whole. A small v is a vacancy.", "notes_with_values_in_HSE06_unless_they_name_another_method": ["Some of these results are doubtful; see the notes after them."], "band_gap_eV": {"HSE06": 7.82, "DD-r²SCAN": 10.58, "HISS": 8.97, "r²SCAN": 6.61}, "level_above_valence_band_eV": {"HSE06": 6.23, "DD-r²SCAN": 8.06, "HISS": 7.14, "r²SCAN": 5.22}, "distance_between_the_minima_u½Å": {"HSE06": 6.16, "DD-r²SCAN": 6.61, "HISS": 6.52, "r²SCAN": 6.21}, "longest_move_of_an_atom_Å": {"HSE06": 0.78, "DD-r²SCAN": 0.84, "HISS": 0.82, "r²SCAN": 0.78}, "part_of_each_relaxation_energy_from_ions_beyond_the_cell_eV": 0.33, "states": [{"charge": 0, "net_spin_μB": 0, "structure_in_HSE06": "One Sn lies on a 4-fold site of Si, with 4 O at 1.90 to 1.91 Å.", "relaxation_energy_eV": {"HSE06": 2.07, "DD-r²SCAN": 2.33, "HISS": 2.3, "r²SCAN": 1.98}, "phonon_energy_meV": {"HSE06": 21, "DD-r²SCAN": 22, "HISS": 22, "r²SCAN": 21}, "Huang_Rhys_factor": {"HSE06": 85.0, "DD-r²SCAN": 94.0, "HISS": 93.0, "r²SCAN": 83.0}}, {"charge": -1, "net_spin_μB": 1, "structure_in_HSE06": "One Sn lies 0.37 Å from a 4-fold site of Si, with 4 O at 1.98 to 2.07 Å.", "relaxation_energy_eV": {"HSE06": 1.52, "DD-r²SCAN": 1.85, "HISS": 1.76, "r²SCAN": 1.45}, "phonon_energy_meV": {"HSE06": 26, "DD-r²SCAN": 27, "HISS": 27, "r²SCAN": 26}, "Huang_Rhys_factor": {"HSE06": 49.0, "DD-r²SCAN": 58.0, "HISS": 55.0, "r²SCAN": 46.0}}], "electron_capture": {"reaction": "Sn_Si(0) + e⁻ → Sn_Si(-1)", "centre": "neutral", "energy_released_eV": {"HSE06": 1.59, "DD-r²SCAN": 2.52, "HISS": 1.84, "r²SCAN": 1.39}, "barrier_on_the_curves_eV": {"HSE06": 0.0, "DD-r²SCAN": "not found, as the level stops moving", "HISS": 0.0, "r²SCAN": 0.0}, "Marcus's_barrier_eV": {"HSE06": 0.01, "DD-r²SCAN": 0.02, "HISS": 0.0, "r²SCAN": 0.02}, "emitted_light_eV": {"HSE06": 0.07, "DD-r²SCAN": 0.67, "HISS": 0.08}, "absorbed_light_that_frees_the_carrier_eV": {"HSE06": 3.66, "DD-r²SCAN": 4.85, "HISS": 4.13, "r²SCAN": 3.37}, "doubts_on_the_cross_section": "A value over 8.7e-14 cm² passes what s-wave scattering allows at 300 K, so it only shows that the capture is very fast.", "direct_multiphonon_cross_section_at_300_K_cm²": {"HSE06": 5.2e-13, "HISS": 5.4e-13, "r²SCAN": 6.8e-13}, "its_range_among_the_hybrids_in_decades": 0.0, "in_HSE06": {"coupling_eV_per_u½Å": 0.081, "coupling_taken_at": "Sn_Si(-1)", "Sommerfeld_factor_at_300_K": 1.0, "coefficient_at_300_K_cm³_per_s": 8.7e-06, "cross_section_cm²": {"150 K": 7.2e-13, "450 K": 4e-13}, "its_activation_energy_near_300_K_eV": -0.01}}, "hole_capture": {"reaction": "Sn_Si(-1) + h⁺ → Sn_Si(0)", "centre": "attractive", "energy_released_eV": {"HSE06": 6.23, "DD-r²SCAN": 8.06, "HISS": 7.14, "r²SCAN": 5.22}, "barrier_on_the_curves_eV": {"HSE06": "over 2.5", "DD-r²SCAN": "over 2.5", "HISS": "over 2.5", "r²SCAN": "over 2.5"}, "Marcus's_barrier_eV": {"HSE06": "over 2.5", "DD-r²SCAN": "over 2.5", "HISS": "over 2.5", "r²SCAN": 1.79}, "emitted_light_eV": {"HSE06": 4.16, "DD-r²SCAN": 5.73, "HISS": 4.84, "r²SCAN": 3.24}, "its_width_at_0_K_eV": {"HSE06": 0.63, "DD-r²SCAN": 0.65, "HISS": 0.65, "r²SCAN": 0.62}, "absorbed_light_that_frees_the_carrier_eV": {"HSE06": 7.75, "DD-r²SCAN": 9.91, "HISS": 8.89}, "doubts_on_the_cross_section": "In HSE06 the capture releases over three times its relaxation energy, where one vibration gives far too little, and other routes usually take over. An attractive centre often captures much faster through its hydrogen-like states.", "direct_multiphonon_cross_section_at_300_K_cm²": {"HSE06": "under 1e-24", "DD-r²SCAN": "under 1e-24", "HISS": "under 1e-24", "r²SCAN": "under 1e-24"}, "in_HSE06": {"coupling_eV_per_u½Å": 0.0085, "coupling_taken_at": "Sn_Si(0)", "Sommerfeld_factor_at_300_K": 63.0}}, "agreement_between_methods": {"the_level_lies": {"in the gap's upper half": "HSE06, DD-r²SCAN, HISS and r²SCAN"}, "the_lower_barrier_on_the_curves_is": {"the electron's": "HSE06, HISS and r²SCAN"}, "the_electron's_capture_is": {"inverted": "HSE06, DD-r²SCAN and HISS", "not inverted": "r²SCAN"}, "the_hole's_capture_is": {"inverted": "HSE06, DD-r²SCAN, HISS and r²SCAN"}, "range_of_λ_among_the_hybrids_as_percent_of_its_mean": 15}, "atoms_in_HSE06": {"orbital_that_takes_the_carrier": "By Löwdin's projections at x = 0.43 and one k-point, which can make like atoms differ, it has 49% on Sn1 (mostly s), 13% on O3 (mostly p) and 11% on O1 (mostly p), and 2% on the half of the atoms that is furthest from the defect.", "bonds_and_near_distances_that_change_most_Å_from_0_to_-1": ["O3–Sn1 1.908 → 2.070", "Sn1–O1 1.900 → 2.036", "O4–Sn1 1.909 → 1.989", "O2–Sn1 1.902 → 1.978", "Si2–O4 1.603 → 1.572", "Si1–O2 1.608 → 1.582"], "columns": "atom | place at x = 0, in Å from the defect's middle | move to x = 1, in Å | moments at x = 0 and 1, in μB | Bader charges likewise", "nearest_atoms": ["Sn1 | 0.00 0.00 0.00 | -0.20 0.22 0.07 | 0.00 0.44 | 2.62 2.02", "O1 | -0.64 1.66 -0.67 | 0.49 0.10 -0.59 | 0.00 0.17 | -1.48 -1.51", "O2 | 1.76 0.31 0.65 | -0.04 -0.04 -0.09 | 0.00 0.04 | -1.48 -1.53", "O3 | -1.08 -0.68 1.42 | 0.01 -0.31 0.08 | 0.00 0.18 | -1.48 -1.50", "O4 | -0.04 -1.29 -1.41 | -0.02 0.06 0.12 | 0.00 0.02 | -1.48 -1.54", "Si1 | 2.58 -0.35 1.86 | -0.05 0.01 -0.09 | 0.00 0.01 | 3.34 3.33", "Si2 | 0.98 -2.43 -1.88 | -0.07 0.07 0.08 | 0.00 0.00 | 3.34 3.34", "O5 | -0.75 2.59 -3.12 | -0.26 0.16 -0.32 | 0.00 0.01 | -1.68 -1.68"]}, "curves_in_HSE06": {"columns": "x | Q in u½Å | the cell's energy in eV above its own minimum, of Sn_Si(0) | of Sn_Si(-1). Brackets mark a point that the curve leaves out, as one charge's electrons are changing their state there or before it, and a dash one that wasn't obtained.", "points": ["-0.92 | -5.70 | 2.613 | 3.448", "-0.71 | -4.37 | 1.424 | 2.452", "-0.50 | -3.06 | 0.639 | 1.814", "-0.28 | -1.73 | 0.181 | 1.440", "0.00 | 0.00 | 0.000 | 1.193", "0.14 | 0.88 | 0.038 | 1.073", "0.29 | 1.76 | 0.143 | 0.908", "0.43 | 2.64 | 0.309 | 0.689", "0.57 | 3.52 | 0.541 | 0.445", "0.71 | 4.40 | 0.848 | 0.220", "0.86 | 5.28 | 1.243 | 0.060", "1.00 | 6.16 | 1.739 | 0.000", "1.22 | 7.53 | 2.727 | 0.166", "1.42 | 8.74 | 3.830 | 0.610", "1.63 | 10.03 | 5.231 | 1.397", "1.85 | 11.42 | 6.977 | 2.585"]}, "host_crystal": {"primitive_cell_Å": ["4.9192 0.0000 0.0000", "-2.4596 4.2602 0.0000", "0.0000 0.0000 5.4160"], "supercell_matrix": [[-2, 1, 0], [-2, -3, 0], [2, 1, 2]], "nearest_image_Å": 13, "means_over_directions_in_r²SCAN": {"optical_permittivity": 2.4, "static_permittivity": 4.5, "mean_longitudinal_optical_phonon_meV": 124}, "masses_of_one_band_and_valley_in_HSE06": {"electron": {"density_of_states": 0.49, "harmonic_mean": 0.49}, "hole": {"density_of_states": 4.2, "harmonic_mean": 3.0}}}, "notes_on_the_results": {"notes_with_values_in_HSE06_unless_they_name_another_method": ["The search for starts, in HSE06 or r²SCAN, met a state a little under its own lowest Sn_Si(-1), at this charge or another, in which the host had rearranged further or another defect had formed. That state wasn't taken as a start.", "In HSE06, DD-r²SCAN, HISS and r²SCAN an atom moves by over 0.6 Å, so one straight vibration describes the change only roughly.", "In DD-r²SCAN the level stops moving along the line before it reaches the conduction band. An excited state, which an extended curve may follow, or other motions could still take it there, so this doesn't show that electrons are captured slowly.", "A level that involves a strongly relaxed state can depend on the cell. "]}, "run_times": ["HSE06 relaxation and search for lower electronic states in our DFT code, 3 runs (144 atoms): 17 to 22 s each on one H200.", "HSE06 in our DFT code: both charges' relaxations, the points of both curves, and the searches for lower electronic states (144 atoms): 134 s on one H100.", "HSE06 relaxation of the perfect supercell, and band edges in the primitive cell, in our DFT code (144 atoms): 15 s on one H200.", "HSE06 electron–phonon couplings with the band edges in our DFT code (144 atoms): 117 s on one H200.", "DD-r²SCAN in our DFT code: both charges' relaxations, the points of both curves, and the searches for lower electronic states (144 atoms): 205 s on one H200.", "DD-r²SCAN relaxation of the perfect supercell, and band edges in the primitive cell, in our DFT code (144 atoms): 14 s on one H200.", "HISS in our DFT code: both charges' relaxations, the points of both curves, and the searches for lower electronic states (144 atoms): 207 s on one H200.", "HISS relaxation of the perfect supercell, and band edges in the primitive cell, in our DFT code (144 atoms): 24 s on one H200.", "r²SCAN in our DFT code: both charges' relaxations, the points of both curves, and the searches for lower electronic states (144 atoms): 345 s on 32 vCPUs (AMD EPYC).", "r²SCAN relaxation of the perfect supercell, and band edges in the primitive cell, in our DFT code (144 atoms): 10 s on 32 vCPUs (AMD EPYC)."]}